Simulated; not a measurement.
{"formula": "Ag3PO4", "space_group": "Pmn2_1", "property": "lattice thermal conductivity", "of": {"temperature_K": 600}, "method": {"name": "the phonons' Boltzmann equation by relaxation times, with three-phonon and isotope scattering, and wave-like tunnelling between branches, on forces from r²SCAN", "program": "The DFT code and phono3py 4.13, with our own scripts for the force constants", "known_error": "In our tests near 300 K, some in PBEsol, crystals that were too anharmonic for this method or had imaginary modes came out at 0.3 to 4 times the measured value."}, "notes": ["The crystal is taken as perfectly ordered, and any mixing of its elements on one kind of site, as in a solid solution, would usually lower the conductivity, and greatly if their masses differ widely.", "An element's sites are numbered in the order in which the structure lists them.", "Wavevectors q are in the reciprocal axes of the conventional cell.", "The remaining notes are on the crystal's structure and ground state.", "r²SCAN puts Cu's and Ag's filled d levels too high, so such a compound's gap is typically 0.8 to 1.5 eV too narrow, and can close."], "caution": "Some of these results are doubtful; see the notes after them.", "structure": {"cell": {"a": 6.976, "b": 5.809, "c": 5.454}, "sites": [["Ag", "2a", 0, 0.1972, 0], ["Ag", "4b", 0.2304, 0.615, 0.0356], ["P", "2a", 0, 0.8699, 0.5082], ["O", "2a", 0, 0.1296, 0.5685], ["O", "2a", 0, 0.8379, 0.2267], ["O", "4b", 0.1802, 0.7562, 0.6219]], "relaxed_in": "r²SCAN", "starting_structure": "a calculated one from the Alexandria database"}, "values": {"conductivity_W_per_m_K": null}, "ground_state": {"method": "r²SCAN", "program": "dft", "energy_above_hull_meV_per_atom": 24, "magnetic_order": "none"}, "notes_on_the_results": {"notes": ["The conductivity isn't settled, since the fitted force constants give imaginary phonons, among them a long sound wave of 5i cm⁻¹ at q = (0, 0, 1/7) (in the Brillouin zone of Pmn2_1), moving the atoms mostly along a, with 77% of its kinetic energy on Ag (51% on Ag2 and 27% on Ag1) and 15% on O, which may be the fit's error or a real instability.", "With the imaginary modes simply left out, phono3py gives 0.65 W/(m K) at 600 K, as a mean over directions, with principal values from 0.58 to 0.71. That is by relaxation times and tunnelling, and without four-phonon scattering. It may be far off, and counts as no value. In our test in DFT, five real crystals with modes of up to 110i cm⁻¹ came out at 0.3 to 1.9 times their measured conductivities.", "A separate calculation of its harmonic spectrum, by frozen waves, found no imaginary mode at its own wavevectors.", "The remaining notes are on the crystal's structure and ground state.", "The crystal lies 24 meV per atom above another structure of this formula, one built by analogy with a form of Ag₃VO₄, in space group C2/c.", "Another structure of this formula, a measured one (COD 1007043) in space group P-43n, lies 12 meV per atom below the crystal."]}, "run_times": {"this_property": ["Drawing of randomly displaced supercells: 1 s on 4 vCPUs (AMD EPYC).", "r²SCAN single point, 82 runs: from 5 s (80 atoms, 4 k-points) to 75 s (80 atoms, 18 k-points) on 16 vCPUs, summing to 17 min.", "r²SCAN single point, 8 runs (48 atoms, 2×2×2 k-mesh): 27 to 36 s each on 4 vCPUs (Intel Xeon), summing to 4.4 min.", "r²SCAN DFPT permittivity and Born charges with their ground state (16 atoms, 96 k-points, further k-points of its own for the field's response): 64 s on 16 vCPUs (AMD EPYC).", "phono3py, harmonic phonons, after a fit of force constants to given forces (16 atoms, 441 q-points): 79 s on 16 vCPUs (AMD EPYC).", "phono3py, phonon Boltzmann transport by relaxation times with three-phonon scattering, after a fit of force constants to given forces (16 atoms, 441 q-points): 1.9 min on 16 vCPUs (AMD EPYC).", "Together these used 5.9 vCPU-hours."]}}